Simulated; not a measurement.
{"formula": "SrSnF6", "space_group": "Fm-3m", "property": "point defect", "of": {"defect": "interstitial F"}, "method": {"name": "r²SCAN supercell at one k-point, searched from several starting structures in PBEsol, relaxed in VASP, given its energies by single points in our DFT code, corrected for its size, and set against HSE06's band edges", "program": "VASP 6.6.1 for the supercells' structures, with our DFT code for their energies, our DFT code for the band edges and the permittivity, and pydefect 0.10.1 for the correction", "known_error": "This sort of defect wasn't checked systematically, but donors' levels deeper than 0.1 eV were 0.4 eV from measured ones on average, and anion vacancies' 0.6 eV; formation energies were 0.5 eV off for Schottky and Frenkel pairs, nearly all in halides, and a like calculation of neutral oxygen vacancies was 0.8 eV off. All those tests but the oxygen vacancies' had VASP's energies for the supercells, and not our DFT code's. The cells weren't relaxed again in our DFT code, which would usually change the energies only slightly. A capture's relaxation and emission peak are more sensitive to that."}, "notes": ["Charges from +1 to −1 were calculated, in a supercell of 48 atoms whose images lie 10.7 Å apart. There, at one mean-value k-point, away from Γ, VASP relaxed nine defect structures with PBEsol, and then, with r²SCAN, the best at each charge that the defect held. A relaxation stops, often at its first step in the second functional, once it is predicted to gain under 4 meV more in the first or 8 meV in the second, and that gain is counted. One that runs out of steps may have up to 50 meV left. The size correction (after Kumagai and Oba) uses a static permittivity of 4.3.", "The remaining notes are on the crystal's structure and ground state.", "The gap of a halide in r²SCAN is typically 25 to 35% too narrow, by our tests."], "caution": "Some of these results are doubtful; see the notes after them.", "values": {"host_band_gap_eV": 8.1, "stable_charges": [1, 0, -1], "transition_levels": [{"charges": "+1/0", "above_valence_band_eV": 1.35, "below_conduction_band_eV": 6.74}, {"charges": "0/-1", "above_valence_band_eV": 2.94, "below_conduction_band_eV": 5.15}], "formation_energy_with_fermi_level_at_valence_band_top_eV": {"+1": 0.53, "0": 1.88, "-1": 4.82}, "formation_energy_with_fermi_level_in_mid_gap_eV": 0.78, "growth_for_these_energies": {"favours_the_defect": "most", "chemical_potentials_from_elements_at_0_K_eV": {"F": -1.09}, "in_equilibrium_with": ["F₂ gas at 1000 K and 1 bar"]}, "opposite_growth": {"chemical_potentials_from_elements_at_0_K_eV": {"F": -3.26}, "in_equilibrium_with": ["solid Sr₂SnF₈ from Alexandria", "solid SrSn₂F₆ (structure by analogy)"], "adds_to_formation_energy_eV": 2.17}, "unpaired_electrons": {"+1": 0, "0": 1, "-1": 0}, "capture_of_a_carrier": {"charge_before": 0, "captures": "electron", "zero_phonon_line_eV": 5.15, "relaxation_energy_eV": null, "mean_phonon_energy_meV": null, "huang_rhys_factor": null, "classical_barrier_to_nonradiative_capture_eV": null, "emission_peak_if_radiative_eV": null, "emission_width_at_300_K_eV": null}}, "structure": {"cell": {"a": 8.756}, "sites": [["Sr", "4a", 0, 0, 0], ["Sn", "4b", 0.5, 0.5, 0.5], ["F", "24e", 0.275, 0, 0]], "relaxed_in": "r²SCAN", "starting_structure": "a calculated one, made by putting other elements into a structure from the Materials Project or the Crystallography Open Database and relaxing it with the learned potential PET-OMat"}, "ground_state": {"method": "r²SCAN", "program": "our DFT code", "energy_above_hull_meV_per_atom": 16, "magnetic_order": "none"}, "notes_on_the_results": {"notes": ["Aligned by the mean electrostatic potential, HSE06's valence-band top lies 1.13 eV below r²SCAN's, and its conduction-band bottom 0.24 eV above r²SCAN's, whose gap is 6.72 eV with the supercell's settings. These values leave out spin–orbit coupling, which hardly changes the ground state's gap. Unless it is said below, a deep level stays put while those edges move, so its depth changes by that edge's shift.", "The formation energies and levels are from single points in our DFT code with r²SCAN, at the same k-point, on the structures that VASP relaxed: the perfect cell's and the defect's at charges of +1, 0 and −1. The elements' energies are our DFT code's too, as the chemical potentials are. The structures, the spins, the orbitals that decide which states count and the relaxation that follows a capture are VASP's. So are r²SCAN's own gap and band edges above, and the energy by which the perfect crystal traps a carrier, which therefore compares only roughly with the energies here.", "At a charge of −1, it has 1 Sn at 2.09 Å, 2 F at 2.44 Å and 2 Sr at 2.84 to 2.94 Å, and 2 F atoms have moved 0.9 Å away from it. At a charge of 0, with one unpaired electron and 77% of the atoms' spin on two F, it has 1 Sn at 2.12 Å and 2 F at 2.12 to 2.23 Å. At a charge of +1, it has 2 F at 1.71 Å.", "From its element at 0 K, whatever else that would form, it costs 1.09 eV less.", "At a charge of 0 the defect can capture an electron from the conduction-band bottom, which frees 5.15 eV. The energy that the atoms then give to phonons is too sensitive to the small forces that were left on the initial structure, so it isn't given, and nor is what follows from it. Any error in HSE06's gap passes into these energies. The electron is taken from its band's edge, though by this method it first traps itself in this crystal, by 1.11 eV, which would lower the zero-phonon line by as much.", "F₂ is taken as no richer than at 1000 K and 1 bar, and all else is at 0 K. With the Fermi level less than 3.27 eV below the conduction-band bottom its energy is below zero, so it would form until it had pushed the Fermi level back.", "By this method, the last hole at a charge of +1 is bound hardly more deeply, if at all, than one that traps itself in the perfect crystal, which gains 1.79 eV with its self-interaction avoided. So it may belong or pass to the host, and that charge may not be stable. Each charge's spin was chosen at a k-point that splits degenerate levels, and in PBEsol unless another came close there, so a higher one may be the true one. Only its likeliest places were calculated, so a lower one may have been missed. Only the nearest neighbours are listed, so longer bonds may be left out. HSE06 often makes so wide a gap too narrow, by a few tenths of an eV or, in the widest, by over 2 eV, so levels may lie further from one edge or both than is given, and one just inside the true gap may be missed. The edges' error also passes into the formation energies of charged states, and of those with a shallow or localised carrier.", "The remaining notes are on the crystal's structure and ground state.", "The crystal lies 16 meV per atom above another structure of this formula, one from our own calculations in space group P4_2/m."]}, "run_times": {"this_property": ["Our DFT code, HSE06 single point (8 atoms, 3×3×3 k-mesh): 7 s on 16 vCPUs (AMD EPYC).", "Our DFT code, r²SCAN single point with band energies (8 atoms, 5×5×5 k-mesh, bands at 4 k-points): 7 s on 4 vCPUs (AMD EPYC).", "Our DFT code, r²SCAN DFPT Γ-point phonons, permittivity and Born charges with their ground state (8 atoms, 4×4×4 k-mesh, further k-points of its own for the field's response): 36 s on 4 vCPUs (AMD EPYC).", "pydefect, finite-size charge corrections, 12 runs: 1 to 2 s each on 4 vCPUs (AMD EPYC), summing to 23 s.", "Our DFT code, r²SCAN single point, 4 runs (1 k-point): from 28 s (48 atoms) to 49 s (49 atoms, spin-polarised) on 4 vCPUs (Intel Xeon), summing to 2.2 min.", "Its runs, timed or not, include those on the perfect crystal, and any on an element, but not those behind its hull of competing phases."]}}